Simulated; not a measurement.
{"formula": "CsKCdI4", "space_group": "P2_1/m", "property": "electric field gradients and quadrupole couplings", "method": {"name": "r²SCAN+rVV10", "program": "dft", "known_error": "In our tests on 74 crystals, 83 quadrupole couplings of various elements lay typically 10% from the measured ones, and within 25% four times in five, though small ones can be far off."}, "notes": ["The gradients are for atoms at rest. Vzz is the tensor's principal value of largest size. A coupling is the size of eQVzz/h, for the isotope's tabulated quadrupole moment Q (Stone, IAEA, INDC(NDS)-0833, 2021). A site's number counts its element's sites in the structure's order.", "Spin–orbit coupling is left out, which can move the gradients at and beside I. In our tests it moved some heavy elements' by next to nothing, and Bi's in Bi₂Se₃ by over half.", "The remaining notes are on the crystal's structure and ground state.", "The gap of a halide in r²SCAN+rVV10 is typically 25 to 35% too narrow, by our tests.", "With spin–orbit coupling a gap in r²SCAN+rVV10 is usually too narrow, so it needn't be nearer the real one than the gap without."], "structure": {"cell": {"a": 7.907, "b": 8.209, "c": 10.276, "beta": 108.6}, "sites": [["Cs", "2e", 0.26, 0.25, 0.4414], ["K", "2e", 0.2685, 0.25, 0.942], ["Cd", "2e", 0.7167, 0.25, 0.8159], ["I", "2e", 0.8991, 0.25, 0.624], ["I", "2e", 0.9288, 0.25, 0.0889], ["I", "4f", 0.4785, 0.5125, 0.7648]], "relaxed_in": "r²SCAN+rVV10", "starting_structure": "a calculated one from the Alexandria database"}, "values": {"sites": {"Cs": {"Vzz_1e21_V_per_m2": -3.08, "asymmetry": 0.55, "isotope": "133Cs", "quadrupole_coupling_size_MHz": 0.256, "highest_NQR_line_MHz": 0.053}, "K": {"Vzz_1e21_V_per_m2": -0.8, "asymmetry": 0.62, "isotope": "39K", "quadrupole_coupling_size_MHz": 1.16, "highest_NQR_line_MHz": 0.617}, "Cd": {"Vzz_1e21_V_per_m2": 1.57, "asymmetry": 0.61}, "I1": {"Vzz_1e21_V_per_m2": 33.3, "asymmetry": 0.01, "Vzz_axis": "towards a neighbouring Cd", "isotope": "127I", "quadrupole_coupling_size_MHz": 554, "highest_NQR_line_MHz": 166}, "I2": {"Vzz_1e21_V_per_m2": 35.1, "asymmetry": 0.0, "Vzz_axis": "towards a neighbouring Cd", "isotope": "127I", "quadrupole_coupling_size_MHz": 584, "highest_NQR_line_MHz": 175}, "I3": {"Vzz_1e21_V_per_m2": 27.7, "asymmetry": 0.08, "Vzz_axis": "towards a neighbouring Cd", "isotope": "127I", "quadrupole_coupling_size_MHz": 461, "highest_NQR_line_MHz": 138}}}, "ground_state": {"method": "r²SCAN+rVV10", "program": "dft", "energy_above_hull_meV_per_atom": 6, "magnetic_order": "none"}, "notes_on_the_results": {"notes": ["By Löwdin's projections, I1's p orbital along the axis of Vzz holds 1.73 electrons, and the two across it 1.90 each on average; I2's p orbital along the axis of Vzz holds 1.72 electrons, and the two across it 1.93 each on average; I3's p orbital along the axis of Vzz holds 1.77 electrons, and the two across it 1.89 each on average. These counts move charge from anions to cations, so they compare only between sites with like neighbours, and to about 0.03 electron. In our tests such counts followed large changes of a gradient, but not always those of about 10%."]}, "run_times": {"this_property": ["r²SCAN+rVV10 single point with electric field gradients (14 atoms, 72 k-points): 19 s on 16 vCPUs (Intel Xeon).", "r²SCAN+rVV10 single point (14 atoms, 72 k-points): 25 s on 16 vCPUs (Intel Xeon).", "Together these used 12 vCPU-minutes."]}}